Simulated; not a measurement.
{"formula": "Na2ZnB2O5", "space_group": "C2/c", "property": "Bader charges", "method": {"name": "r²SCAN, with Bader's analysis of the density", "program": "our DFT code", "known_error": "In our tests on over 100 crystals, our DFT code's and VASP's mean charges of an element differed by 0.01 e in the median, and by about 0.3 e at most, in perchlorates, where our DFT code's match a calculation with all the electrons."}, "notes": ["Sites are numbered by element in the order of the structure's list, and are given only where an element's atoms differ by 0.05 e or more.", "A Bader charge is not an oxidation state: in a salt it's usually smaller, and in an alloy it also counts how the atoms share the space.", "Our own script averages the atoms' charges, and gives any maximum of the density on a bond between two like atoms of a non-metal or metalloid to those atoms.", "The remaining notes are on the crystal's structure and ground state.", "The gap in r²SCAN is typically 20 to 30% too narrow, by our tests."], "values": {"mean_charges_e": {"Na": 0.89, "Zn": 1.31, "B": 2.41, "O": -1.58}, "charges_of_unlike_sites_e": {"O1": -1.67, "O2": -1.56, "O3": -1.56}, "mean_basin_volumes_Å3": {"Na": 9.0, "Zn": 11.0, "B": 1.7, "O": 17.8}}, "structure": {"cell": {"a": 5.892, "b": 8.914, "c": 9.309, "beta": 96.92}, "sites": [["Na", "8f", 0.0128, 0.2106, 0.0693], ["Zn", "4e", 0, 0.7829, 0.25], ["B", "8f", 0.1609, 0.5011, 0.6659], ["O", "4e", 0, 0.4346, 0.25], ["O", "8f", 0.1712, 0.3518, 0.6409], ["O", "8f", 0.1958, 0.1, 0.8898]], "relaxed_in": "r²SCAN", "starting_structure": "a calculated one from the Open Quantum Materials Database"}, "ground_state": {"method": "r²SCAN", "program": "our DFT code", "energy_above_hull_meV_per_atom": 16, "magnetic_order": "none"}, "run_times": {"this_property": ["Our DFT code, r²SCAN single point with Bader charges (20 atoms, 180 k-points): 12 s on 16 vCPUs (Intel Xeon)."]}}